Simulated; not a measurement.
{"formula": "NiPd2Te6", "space_group": "C2/m", "property": "band gap", "method": {"name": "HSE06, without phonons or spin–orbit coupling, but for the values that name the coupling", "program": "dft", "known_error": "In our tests HSE06 closed several narrow gaps, of up to 0.3 eV, and an optical one of 0.75 eV. A zero can also be false where the real crystal has a lower symmetry."}, "notes": ["The calculation keeps the crystal's symmetry, so it could miss a gap that needs orbitals or charges to order, or atoms to pair."], "caution": "The crystal's structure or ground state is in some doubt; see the notes after the results.", "structure": {"cell": {"a": 12.508, "b": 3.973, "c": 14.824, "beta": 144.27}, "sites": [["Ni", "2a", 0, 0, 0], ["Pd", "4i", 0.3356, 0, 0.6705], ["Te", "4i", 0.0445, 0, 0.3563], ["Te", "4i", 0.276, 0, 0.2964], ["Te", "4i", 0.3821, 0, 0.0186]], "relaxed_in": "r²SCAN+rVV10", "starting_structure": "a calculated one from the Alexandria database"}, "values": {"band_gap_eV": 0.0, "band_gap_with_spin_orbit_eV": 0.0}, "ground_state": {"method": "r²SCAN+rVV10", "program": "dft", "energy_above_hull_meV_per_atom": 6, "band_gap_eV": 0.0, "band_gap_with_spin_orbit_eV": 0.0, "magnetic_order": "none"}, "notes_on_the_results": {"notes": ["When HSE06 is made self-consistent with spin–orbit coupling, there is still no gap.", "The remaining notes are on the crystal's structure and ground state.", "The crystal's relaxation moved far from the starting structure."]}, "run_times": {"this_property": ["HSE06 single point with band energies (9 atoms, 96 k-points, bands at 12 k-points): 57 s on 16 vCPUs (Intel Xeon).", "HSE06 single point (9 atoms, 96 k-points): 61 s on 16 vCPUs (Intel Xeon).", "r²SCAN+SOC single point with band energies (9 atoms, 144 k-points, with a search for the band edges over many further k-points): 57 s on 16 vCPUs (Intel Xeon).", "HSE06+SOC single point with band energies (9 atoms, 96 k-points, bands at 5 k-points): 8.8 min on 32 vCPUs (Intel Xeon).", "r²SCAN single point (9 atoms, 48 k-points): 17 s on 4 vCPUs (Intel Xeon).", "r²SCAN single point (9 atoms, 432 k-points): 10 s on 16 vCPUs (AMD EPYC).", "r²SCAN single point with band energies (9 atoms, 240 k-points, bands at 277 k-points): 13 s on 16 vCPUs (Intel Xeon).", "Together these used 5.6 vCPU-hours."]}}